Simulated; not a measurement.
{"formula": "Ti3Zn", "space_group": "Pm-3n", "property": "altermagnetism and spin splitting", "method": {"name": "r²SCAN", "program": "dft", "known_error": "Its classing of a given order agreed with a second analysis for all 137 antiferromagnets in our tests, so it is as sure as the calculated order and structure."}, "notes": ["In the calculated order, spins are opposed in half of the Ti–Ti pairs at 2.52 Å and in all at 3.08 Å. The real crystal's pattern can be another."], "caution": "The crystal's structure or ground state is in some doubt; see the notes after the results.", "structure": {"cell": {"a": 5.036}, "sites": [["Ti", "6c", 0.25, 0, 0.5], ["Zn", "2a", 0, 0, 0]], "relaxed_in": "r²SCAN", "starting_structure": "a calculated one from the Open Quantum Materials Database"}, "values": {"is_altermagnet": false, "largest_spin_moment_within_a_sphere_μB": 0.37}, "ground_state": {"method": "r²SCAN", "program": "dft", "energy_above_hull_meV_per_atom": 10, "magnetic_order": "antiferromagnetic", "kind_of_order_is_decided_in_this_method": false}, "notes_on_the_results": {"notes": ["It isn't an altermagnet, since a translation takes one spin's atoms to the other's, which makes the two spins' bands the same at every k-point. None of the orders that were searched is one.", "The remaining notes are on the crystal's structure and ground state.", "The magnetic order is undecided, since the lowest states are too close to rank with confidence. DFT often gives a metal weak moments that the real one lacks, so this one's may not be real."]}}